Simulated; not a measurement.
{"material": "amorphous Ge₁₅Se₅₀Te₃₅", "nominal_atomic_percent": {"Ge": 15.0, "Se": 50.0, "Te": 35.0}, "how_its_cells_were_made": "A learned potential (a NEP) cooled 6 melts of about 100 atoms (starting temperature 1200 K) at 0.7 K/ps, under 0.3 GPa, and another, PET-MAD, annealed them. VASP, in r²SCAN+rVV10 without spin, then relaxed each glass's atoms and volume at 0 K. The melts were cooled under a load, which was chosen to bring six trial glasses near their measured densities. So fast a quench leaves more disorder than a real glass has, and the composition may really crystallise or unmix.", "cell": "Number 2 of 6. One cell's values scatter about the glass's.", "atoms_in_the_cell": {"Ge": 15, "Se": 50, "Te": 35}, "structure": {"method": "A learned potential's quench, last relaxed in r²SCAN+rVV10 by our DFT code.", "cubic_cell_side_angstrom": 14.85, "positions_angstrom": {"Ge": [[1.58, 7.18, 0.12], [0.24, 8.48, 11.95], [11.59, 1.79, 4.84], [2.14, 12.69, 0.8], [7.47, 8.26, 2.79], [7.45, 6.2, 5.6], [13.27, 5.99, 13.51], [4.68, 10.33, 8.0], [13.52, 4.62, 5.59], [4.43, 0.92, 10.86], [3.63, 13.83, 7.99], [0.98, 0.78, 9.96], [0.17, 13.38, 12.62], [12.04, 1.27, 10.59], [4.42, 6.75, 7.34]], "Se": [[0.62, 5.14, 14.01], [10.91, 14.44, 9.28], [3.19, 5.56, 5.65], [2.75, 4.31, 9.39], [8.98, 4.53, 4.82], [11.47, 5.12, 14.84], [12.37, 6.34, 4.5], [5.52, 3.03, 13.67], [3.85, 1.79, 4.27], [3.86, 14.31, 1.07], [0.2, 6.58, 10.53], [4.63, 8.79, 6.19], [2.35, 1.67, 11.69], [14.84, 13.26, 1.57], [2.25, 8.62, 13.23], [0.28, 10.36, 10.6], [10.62, 3.21, 10.62], [2.34, 12.72, 13.26], [6.37, 9.39, 1.01], [8.04, 9.99, 4.29], [6.83, 11.37, 7.98], [14.05, 2.36, 9.84], [3.47, 6.82, 1.49], [2.72, 10.55, 1.78], [14.66, 5.71, 7.38], [5.32, 2.39, 9.22], [2.9, 11.75, 7.18], [9.16, 10.0, 12.89], [12.09, 0.35, 12.82], [5.97, 6.65, 3.76], [12.42, 10.32, 3.16], [11.39, 3.28, 3.02], [4.23, 13.48, 10.24], [0.23, 3.26, 4.42], [14.78, 8.03, 1.63], [1.65, 2.37, 1.23], [14.31, 0.66, 13.48], [1.9, 0.61, 7.74], [9.58, 7.25, 2.36], [4.93, 6.44, 12.46], [8.18, 13.3, 0.79], [4.6, 9.45, 10.13], [13.32, 0.25, 4.25], [11.51, 12.57, 14.57], [5.44, 14.68, 6.64], [5.89, 0.85, 12.74], [0.18, 13.47, 10.24], [6.38, 5.43, 7.59], [13.32, 8.38, 13.59], [12.07, 3.1, 6.74]], "Te": [[9.74, 6.99, 14.57], [14.63, 11.38, 3.48], [8.45, 7.25, 10.17], [7.26, 0.67, 1.67], [11.32, 1.65, 1.07], [13.19, 11.55, 12.85], [6.87, 4.72, 12.08], [9.01, 8.2, 6.32], [7.63, 2.39, 4.87], [1.15, 7.28, 3.85], [5.52, 5.99, 0.08], [12.77, 5.53, 11.0], [3.93, 3.04, 2.13], [12.8, 8.06, 6.59], [10.46, 10.33, 0.25], [6.56, 12.5, 5.75], [0.45, 9.13, 5.75], [1.8, 3.96, 7.12], [8.82, 2.44, 0.24], [7.57, 1.2, 9.0], [3.38, 7.04, 9.7], [7.57, 13.03, 11.2], [8.57, 1.89, 11.51], [13.0, 10.36, 8.68], [5.04, 10.82, 2.74], [10.03, 6.22, 8.17], [9.52, 0.39, 5.53], [12.61, 13.38, 5.97], [10.31, 12.49, 10.88], [6.87, 12.21, 13.73], [4.42, 14.13, 3.55], [10.47, 11.15, 7.45], [10.71, 11.85, 4.7], [10.66, 8.08, 11.69], [0.13, 4.27, 1.96]]}}, "density": {"method": "The volume that VASP's r²SCAN+rVV10 gave after the learned potential's quench.", "known_error": "It was about 4% under the measured density in 32 chalcogenide glasses and films.", "g_per_cm3": 4.82}, "thermal_conductivity": {"method": "Calculated by the harmonic theory of Allen and Feldman, in r²SCAN+rVV10 without spin, by our plane-wave PAW DFT code. That relaxed the cell's atoms again at its volume, to 0.003 eV/Å, and found its force constants by perturbation theory, at 300 eV and Γ. They were interpolated to 4×4×4 wavevectors. The long-ranged forces of the Born charges are left out in this cell, where the filled and empty levels at that k-point, which may be a defect's, lie within 0.5 eV, and the levels there are smeared by 0.05 eV. A mode's diffusivity sums its couplings to the others by the heat flux, and we gave that sum's delta function a Gaussian's standard deviation of 0.32 meV, which is four spacings of the lower half of the modes. The modes have Bose–Einstein statistics, and the structure is frozen at every temperature. Anharmonicity, the long free paths of sound waves, any electrons' heat and a film's interfaces are left out.", "known_error": "It usually reads low, and it failed its check on changes. For about 35 chalcogenide glasses and films at room temperature, it gave a median of about 0.75 of the measured value, and 0.6 to 1.15 for eight in ten. Most bulk selenides read about 0.7, as did Ge₂Sb₂Te₅, the best-measured film, while one laboratory's films and two Te-rich glasses mostly read high. It followed the changes among bulk Ge–Ga–Se glasses, but among like tellurides it did worse than assuming none. Other temperatures are unchecked, and many such glasses soften or crystallise below 600 K.", "at_300_k_w_per_m_k": 0.131, "along_x_y_and_z_at_300_k_w_per_m_k": [0.133, 0.142, 0.118], "by_temperature_w_per_m_k": {"100 K": 0.123, "150 K": 0.128, "200 K": 0.129, "250 K": 0.13, "300 K": 0.131, "400 K": 0.131, "500 K": 0.132, "600 K": 0.132}}, "run_times": ["r²SCAN+rVV10 relaxation, perturbation theory and Allen–Feldman sums in our DFT code (100 atoms): 2,799 s on 16 vCPUs (AMD EPYC)."]}